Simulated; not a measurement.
{"formula": "YTiCo2", "space_group": "P4/mmm", "property": "plasma frequency and Fermi velocity", "method": {"name": "r²SCAN", "program": "The DFT code and BoltzTraP2 26.3.1", "known_error": "In our tests on 28 metals, its plasma frequencies missed the measured ones by 13% in the median and were mostly too high, most of all in the magnets Fe and FeSn, at 1.7 and 2.6 times the measured."}, "notes": ["BoltzTraP2 interpolated the bands from 180 irreducible k-points. The sums over the Fermi surface are at 300 K, without spin–orbit coupling. The plasma frequency is Drude's, unscreened. All electrons are taken to have one mean free path λ, which isn't calculated. Correlations that make electrons heavier are left out.", "These are the figures of the magnetic order that is given, and can change much with that order.", "The remaining notes are on the crystal's structure and ground state.", "r²SCAN puts the magnetic metals Cr, Fe and Co too low in energy beside many of their compounds, so one that has been made can seem unstable, most of all where that element is among its competing phases.", "r²SCAN can give a metal moments that are too large, or that the real one lacks, and can choose the wrong order."], "structure": {"cell": {"a": 3.119, "c": 6.6}, "sites": [["Y", "1a", 0, 0, 0], ["Ti", "1b", 0, 0, 0.5], ["Co", "2h", 0.5, 0.5, 0.2959]], "relaxed_in": "r²SCAN", "starting_structure": "a calculated one from the Alexandria database"}, "values": {"plasma_frequency_eV": 3.33, "rms_fermi_velocity_1e5_m_per_s": 3.88, "resistivity_times_mean_free_path_1e-16_ohm_m2": 18.0, "lowest_plasma_frequency_eV": 2.82, "highest_plasma_frequency_eV": 3.56, "resistivity_times_mean_free_path_along_best_axis_1e-16_ohm_m2": 15.7, "resistivity_times_mean_free_path_along_worst_axis_1e-16_ohm_m2": 25.1}, "ground_state": {"method": "r²SCAN", "program": "dft", "energy_above_hull_meV_per_atom": 64, "magnetic_order": "antiferromagnetic"}, "notes_on_the_results": {"notes": ["The plasma frequency is 3.56 eV in the ab plane and 2.82 along c, with a root mean square of 3.33. On their own k-mesh, these sums have 0.45 states per eV and atom at the Fermi level.", "The resistivity times λ is 15.7 × 10⁻¹⁶ Ω m² in the ab plane and 25.1 along c, with a harmonic mean of 18.0."]}, "run_times": {"this_property": ["r²SCAN single point with band energies, 3 runs (8 atoms, 1,734 k-points, spin-polarised): from 15 s (bands at 77 k-points) to 32 s (bands at 180 k-points) on 16 vCPUs, summing to 76 s.", "BoltzTraP2, band interpolation and Boltzmann transport, 2 runs (8 atoms, 10 bands): 4 s (77 irreducible k-points) and 4 s (180 irreducible k-points) on 4 vCPUs (AMD EPYC).", "Together these used 21 vCPU-minutes."]}}